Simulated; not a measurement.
{"formula": "CaCd2Br6", "space_group": "C2/m", "property": "Bader charges", "method": {"name": "r²SCAN+rVV10, with Bader's analysis of the density", "program": "our DFT code", "known_error": "In our tests on over 100 crystals, our DFT code's and VASP's mean charges of an element differed by 0.01 e in the median, and by about 0.3 e at most, in perchlorates, where our DFT code's match a calculation with all the electrons."}, "notes": ["Sites are numbered by element in the order of the structure's list, and are given only where an element's atoms differ by 0.05 e or more.", "A Bader charge is not an oxidation state: in a salt it's usually smaller, and in an alloy it also counts how the atoms share the space.", "Our own script averages the atoms' charges, and gives any maximum of the density on a bond between two like atoms of a non-metal or metalloid to those atoms.", "The remaining notes are on the crystal's structure and ground state.", "The gap of a halide in r²SCAN+rVV10 is typically 25 to 35% too narrow, by our tests."], "structure": {"cell": {"a": 17.137, "b": 4.059, "c": 7.869, "beta": 100.58}, "sites": [["Ca", "2a", 0, 0, 0], ["Cd", "4i", 0.3317, 0, 0.6635], ["Br", "4i", 0.1713, 0, 0.0936], ["Br", "4i", 0.1672, 0, 0.5804], ["Br", "4i", 0.4973, 0, 0.7414]], "relaxed_in": "r²SCAN+rVV10", "starting_structure": "a calculated one from the Alexandria database"}, "values": {"mean_charges_e": {"Ca": 1.55, "Cd": 1.08, "Br": -0.62}, "charges_of_unlike_sites_e": {"Br1": -0.62, "Br2": -0.54, "Br3": -0.7}, "mean_basin_volumes_Å3": {"Ca": 13.4, "Cd": 17.0, "Br": 36.6}}, "ground_state": {"method": "r²SCAN+rVV10", "program": "our DFT code", "energy_above_hull_meV_per_atom": 9, "magnetic_order": "none"}, "run_times": {"this_property": ["Our DFT code, r²SCAN+rVV10 single point with Bader charges (9 atoms, 162 k-points): 15 s on 16 vCPUs (Intel Xeon)."]}}